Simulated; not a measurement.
{"reaction": "Ag(NEt2) → Ag + NEt2", "what": "Loss of NEt2 from (diethylamido)silver as a radical, in the gas", "ligands": {"NEt2": "diethylamido"}, "about": "Each species is calculated as one uncharged molecule in vacuum, in its lowest form found, whatever its form in a real solid, liquid or vapour. Molecules are chosen to fill series, and some have never been made.", "series": ["Loss of NEt2 from M(NEt2) as a radical, in the gas", "Loss of X from AgX as a radical, in the gas"], "method": {"program": "The DFT code, in Gaussian basis sets, with all electrons and scalar relativity (X2C).", "structures": "Shapes, conformers and spins were searched with the learned potential OrbMol-v2. The lowest few of each spin were then relaxed in PBE0-D3(BJ), which also gave the harmonic vibrations. That used x2c-TZVPPall on C and H, and the energies' basis on other atoms.", "energies": "Single points on those structures, each with a search for lower electronic states, in x2c-TZVPPall (quadruple zeta from K on) with added diffuse functions, and with no counterpoise correction. Open shells are unrestricted, and so is a singlet where that lowers it. Each species has the spin that is lowest in ωB97M-V, which is the main method. ωB97M(2) is a double hybrid. Its second-order term can fail badly for a partly filled d shell, above all in the first row.", "CCSD(T)": "On restricted Hartree–Fock orbitals, in x2c-TZVPPall, plus MP2's change on going to x2c-QZVPPall with added diffuse functions. Hf to Hg instead have cc-pwCVTZ-PP and cc-pwCVQZ-PP, with core potentials. The valence is correlated, with any shells just under it, and the rest is frozen. It isn't extrapolated to a complete basis.", "thermal_terms": "An ideal gas at 1 bar, of rigid rotors with PBE0-D3(BJ)'s unscaled harmonic vibrations. The entropy of modes under about 100 cm⁻¹ is damped by Grimme's formula. Only one conformer counts, so entropies and free energies of floppy molecules are rough. All the methods share these terms, and the spin–orbit shift.", "charges_and_bond_orders": "Intrinsic charges and spin populations come from the DFT code's own form of intrinsic atomic orbitals, and bond orders are Wiberg–Mayer indices in similar orbitals.", "spin_orbit_coupling": "Its shift is that of self-consistent two-component PBE0, in a triple-zeta basis with spin–orbit core potentials on heavy atoms. A light degenerate radical has its first-order lowering instead, and a free F, Cl or Br atom has its hydride's shift plus that lowering (an atom's from the DFT code's built-in PBE atom)."}, "check_against_measurements": "This reaction counts as unchecked, as the check had too few cases like it. On 30 measured transition metals' bond enthalpies (nearly all to F, Cl or methyl, and none of them to Zr or Hf), ωB97M-V is off by a mean of 18 kJ/mol (4.8%), and passes the marks that were set beforehand.", "check_of_the_search": "Of 139 random reactions that were searched again, with 2.5 times the effort and other random starts, 0 of 263 species and 2 of 32 saddles came out over 4 kJ/mol lower. The largest fall in a barrier was 41 kJ/mol (13%). The reaction enthalpies moved by a mean of 0.1 kJ/mol (0.04%). That leaves out 1 whose repeat hadn't ended.", "products_less_reactants": {"enthalpy_at_298_K_kJ_per_mol": {"ωB97M-V": 129.3, "PBE0-D3(BJ)": 113.9, "r²SCAN-D4": 124.1, "ωB97M(2)": 132.8, "CCSD(T)": 139.5}, "agreement": "The 5 values agree on its sign. They span 26 kJ/mol, or 20% of ωB97M-V's.", "its_parts_kJ_per_mol": {"ωB97M-V electronic energy": 131.8, "spin–orbit shift": 0.6, "PBE0-D3(BJ) zero-point energy": -6.1, "heating to 298 K": 2.9}, "PBE0-D3(BJ)_entropy_at_298_K_J_per_mol_K": 130, "ωB97M-V_Gibbs_energy_at_1_bar_kJ_per_mol": {"298 K": 91, "500 K": 65, "700 K": 39}, "D3(BJ)_dispersion's_part_of_PBE0's_value_kJ_per_mol": 12.0}, "the_broken_bond_in_PBE0-D3(BJ)": {"ligand": "NEt2", "distances_Å": {"Ag–N": 2.076}, "bond_order": 0.74, "relaxed_force_constant_N_per_m": 159, "ligand's_intrinsic_charge_e": -0.44, "ligand's_Bader_charge_e": -0.39, "electronic_energy_to_part_the_unrelaxed_fragments_kJ_per_mol": 119, "their_relaxation_afterwards_kJ_per_mol": {"the rest": 0, "the ligand": -3}}, "ceilings_on_the_rate": {"method": "A rough ceiling, as no path was searched: the equilibrium constant, times the rate at which the two products would rejoin if every collision of hard spheres 5 Å across did so, and at most kT/h. A barrier to rejoining, a change of spin or the need to line up makes the real rate lower, perhaps by powers of ten. It's the forward rate alone, in the high-pressure limit, so a small molecule at a reactor's pressure can be far slower, and a surface far faster. The rates aren't checked against measurements, and an error of 10 kJ/mol changes one 8-fold at 300 °C. The methods share their entropies, whose error can be tenfold too, and isn't in the spread.", "200 °C": {"log10_of_the_rate_per_s": {"ωB97M-V": 2.3, "PBE0-D3(BJ)": 4.0, "r²SCAN-D4": 2.8, "ωB97M(2)": 1.9, "CCSD(T)": 1.1}, "spread_across_methods_in_powers_of_ten": 2.8, "in_ωB97M-V": {"set_by": "the products' parting", "ΔH_kJ_per_mol": 129, "log10_of_the_prefactor_of_exp(−ΔH/RT)_per_s": 16.5}}, "300 °C": {"log10_of_the_rate_per_s": {"ωB97M-V": 4.7, "PBE0-D3(BJ)": 6.1, "r²SCAN-D4": 5.2, "ωB97M(2)": 4.4, "CCSD(T)": 3.8}, "spread_across_methods_in_powers_of_ten": 2.3, "in_ωB97M-V": {"set_by": "the products' parting", "ΔH_kJ_per_mol": 129, "log10_of_the_prefactor_of_exp(−ΔH/RT)_per_s": 16.5}}, "400 °C": {"log10_of_the_rate_per_s": {"ωB97M-V": 6.4, "PBE0-D3(BJ)": 7.6, "r²SCAN-D4": 6.8, "ωB97M(2)": 6.1, "CCSD(T)": 5.6}, "spread_across_methods_in_powers_of_ten": 2.0, "in_ωB97M-V": {"set_by": "the products' parting", "ΔH_kJ_per_mol": 129, "log10_of_the_prefactor_of_exp(−ΔH/RT)_per_s": 16.4}}}, "species": [{"species": "Ag(NEt2)", "name": "(diethylamido)silver", "formula": "C4H10AgN", "spin": "singlet", "spins_tried": ["singlet", "triplet"], "starts_relaxed": {"by the learned potential": 38, "by DFT, until clearly higher": 2}, "in_PBE0-D3(BJ)": {"bonds_to_the_centre": [{"ligand": "NEt2", "count": 1, "distances_Å": {"Ag–N": 2.076}, "bond_order": 0.74, "relaxed_force_constant_N_per_m": 159, "ligand's_intrinsic_charge_e": -0.44}], "centre's_charge_e": {"intrinsic": 0.44, "Bader": 0.39}, "dipole_moment_D": 2.42, "highest_filled_level_eV": -5.1, "orbital_gap_eV": 2.85, "zero_point_energy_kJ_per_mol": 358.7, "entropy_at_298_K_J_per_mol_K": 380, "strongest_harmonic_infrared_bands_[cm⁻¹,km/mol]": [[1199, 66], [1353, 53], [2907, 241], [2944, 131], [3093, 84]], "atoms_Å": "Ag 0.000 0.000 0.000; C 0.124 -2.694 1.724; C 1.164 -2.672 0.627; N 1.564 -1.338 0.262; C 2.532 -1.354 -0.803; C 2.955 0.034 -1.231; H -0.816 -2.244 1.378; H 0.470 -2.128 2.591; H -0.097 -3.715 2.040; H 2.060 -3.204 0.992; H 0.804 -3.264 -0.235; H 3.426 -1.889 -0.439; H 2.190 -1.924 -1.687; H 3.312 0.606 -0.373; H 3.751 -0.008 -1.977; H 2.113 0.578 -1.676"}}, {"species": "Ag", "name": "silver atom", "formula": "Ag", "spin": "doublet", "⟨S²⟩_in_ωB97M-V": 0.75, "in_PBE0-D3(BJ)": {"centre's_intrinsic_spin_population": 1.0, "dipole_moment_D": 0.0, "highest_filled_level_eV": -5.29, "orbital_gap_eV": 2.48, "zero_point_energy_kJ_per_mol": 0.0, "entropy_at_298_K_J_per_mol_K": 173, "atoms_Å": "Ag 0.000 0.000 0.000"}}, {"species": "NEt2", "name": "diethylaminyl radical", "formula": "C4H10N", "smiles": "CC[N]CC", "spin": "doublet", "⟨S²⟩_in_ωB97M-V": 0.754}], "run_times": ["search over shapes, conformers and spins, with the learned potential OrbMol-v2, 2 runs (15 to 16 atoms): 29 to 90 s each on 4 vCPUs (AMD EPYC).", "PBE0-D3(BJ) relaxations and vibrations, in the DFT code (16 atoms): 213 s on 8 vCPUs (AMD EPYC).", "single points in four functionals, with PBE0's charges and bond orders, in the DFT code (16 atoms): 401 s on 8 vCPUs (AMD EPYC).", "PBE0-D3(BJ) relaxations and vibrations, in the DFT code, 2 runs (1 to 15 atoms): 11 to 48 s each on 4 vCPUs (AMD EPYC).", "single points in four functionals, with PBE0's charges and bond orders, in the DFT code, 2 runs (1 to 15 atoms): 19 to 64 s each on 4 vCPUs (AMD EPYC).", "PBE0 single points without and with spin–orbit coupling, in the DFT code, 3 runs (1 to 16 atoms): 4 to 57 s each on 4 vCPUs (AMD EPYC).", "CCSD(T) in a triple-zeta basis, and MP2 in a quadruple-zeta one, in the DFT code, 2 runs (15 to 16 atoms): 129 to 168 s each on 16 vCPUs (AMD EPYC).", "CCSD(T) in a triple-zeta basis, and MP2 in a quadruple-zeta one, in the DFT code (1 atoms): 6 s on 4 vCPUs (AMD EPYC).", "PBE0-D3(BJ) single points of the two unrelaxed fragments, in the DFT code (15 atoms): 9 s on 4 vCPUs (AMD EPYC)."]}